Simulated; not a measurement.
{"formula": "MnCr2Se2S2", "space_group": "F-43m", "property": "lattice thermal conductivity", "of": {"temperature_K": 600}, "method": {"name": "the phonons' Boltzmann equation with three-phonon, four-phonon and isotope scattering but none by spins, and wave-like tunnelling between branches, on forces from r²SCAN", "program": "The DFT code, phono3py 4.13 and FourPhonon 1.3, with our own scripts for the force constants", "known_error": "In our test of r²SCAN near 300 K on 44 crystals that are bonded in three dimensions, it lay typically 13% above single crystals' measured values and 50% above polycrystals', and one in ten was off by a factor of 2. None of those was a metal or a magnet, or held hydrogen."}, "notes": ["Se and S are ordered here on sites with like surroundings, over which a real sample may mix them at random. The conductivity is the ordered model's. Scattering by disorder is left out, so the disordered alloy's may be several times lower, above all where it mixes unlike masses.", "The conductivity is a mean over directions, for the perfect lattice as it is at 0 K, whether or not that survives to this temperature.", "The force constants were fitted to the forces in 56 randomly displaced supercells, with Born charges found by perturbation theory with PBEsol+U, on the crystal as relaxed in that, with a U of 2.8 eV on Cr and 3.9 eV on Mn.", "The forces are those of the ferrimagnetic state that was calculated, at 0 K. Heat that the spins carry is left out, and so is their scattering of phonons. That scattering would lower the lattice's part, above all where the spins are disordered. In our test at 300 K, MnF₂, MnO and MnTe, and NiO and Fe₂O₃ with a U, came out at 0.7 to 1.4 times their measured conductivities, but Cr₂O₃ at 3.4 times.", "The strongest bonds set the cubic forces' share, which says little of a loosely held atom.", "The carriers' medians are weighted by the heat that each mode carries, and that of the free path needn't be the product of the other two. These medians follow whichever modes still carry the heat, so more scattering can raise them.", "Branches are counted from the lowest at each wavevector.", "The phonons' mesh has 729 wavevectors, and a listed mode's share of the heat is that of all its equivalent wavevectors together. The modes nearest Γ also stand for the longer waves that the mesh misses, so their shares, and those of the lowest frequencies, depend on the mesh.", "Tunnelling between branches is in the conductivity, and is left out of the shares of the heat and of the medians.", "The heat capacity and the diffusivity too are the vibrations' alone.", "Wavevectors q are in the reciprocal axes of the conventional cell.", "The remaining notes are on the crystal's structure and ground state.", "r²SCAN can choose the wrong magnetic order, or give one to a crystal that really has none."], "caution": "The crystal's structure or ground state is in some doubt; see the notes after the results.", "structure": {"cell": {"a": 10.378}, "sites": [["Mn", "4a", 0, 0, 0], ["Mn", "4c", 0.25, 0.25, 0.25], ["Cr", "16e", 0.6203, 0.6203, 0.6203], ["Se", "16e", 0.8642, 0.8642, 0.8642], ["S", "16e", 0.3864, 0.3864, 0.3864]], "relaxed_in": "r²SCAN", "starting_structure": "a calculated one from the Materials Project"}, "values": {"conductivity_W_per_m_K": 5.2, "isotopically_pure_conductivity_W_per_m_K": 5.2, "conductivity_in_100_nm_grains_W_per_m_K": 2.9, "frequency_below_which_heat_is_carried_in_100_nm_grains_cm-1": {"50%": 59, "90%": 129}, "percent_of_heat_by_the_lowest_three_branches_in_100_nm_grains": 78, "lattice_thermal_diffusivity_mm2_per_s": 2.6, "isochoric_heat_capacity_MJ_per_m3_K": 2.03, "heat_carriers": {"median_free_path_nm": 73, "median_speed_km_per_s": 2.6, "median_lifetime_ps": 20, "percent_of_heat_capacity_that_carries_half_the_heat": 0.58}, "frequency_below_which_heat_is_carried_cm-1": {"50%": 44, "90%": 102}, "percent_of_heat_by_frequency_cm-1": {"0 to 20": 10, "20 to 40": 34, "40 to 60": 27, "60 to 80": 14, "80 to 100": 5, "100 to 120": 4, "120 to 140": 2, "over 140": 5}, "percent_of_heat_by_branch": {"1": 25, "2": 33, "3": 29, "4": 1, "5": 2, "6": 2, "7 to 42": 7}, "modes_that_carry_the_most_heat": [{"branch": 3, "at": "q = (1/9, 1/9, 1/9)", "equivalent_wavevectors": 8, "frequency_cm-1": 33, "speed_km_per_s": 5.3, "lifetime_ps": 53, "percent_of_heat": 8.8}, {"branch": 2, "at": "q = (1/9, 1/9, 1/9)", "equivalent_wavevectors": 8, "frequency_cm-1": 16, "speed_km_per_s": 2.5, "lifetime_ps": 140, "percent_of_heat": 5.1}, {"branch": 1, "at": "q = (1/9, 1/9, 1/9)", "equivalent_wavevectors": 8, "frequency_cm-1": 16, "speed_km_per_s": 2.5, "lifetime_ps": 140, "percent_of_heat": 5.1}, {"branch": 3, "at": "q = (1/3, 1/9, 1/9)", "equivalent_wavevectors": 24, "frequency_cm-1": 60, "speed_km_per_s": 4.7, "lifetime_ps": 16, "percent_of_heat": 4.3}, {"branch": 2, "at": "q = (1/3, 1/9, 1/9)", "equivalent_wavevectors": 24, "frequency_cm-1": 33, "speed_km_per_s": 2.6, "lifetime_ps": 50, "percent_of_heat": 4.3}, {"branch": 3, "at": "q = (2/9, 0, 0)", "equivalent_wavevectors": 6, "frequency_cm-1": 35, "speed_km_per_s": 4.8, "lifetime_ps": 40, "percent_of_heat": 3.9}, {"branch": 1, "at": "q = (1/3, 1/9, 1/9)", "equivalent_wavevectors": 24, "frequency_cm-1": 32, "speed_km_per_s": 2.8, "lifetime_ps": 36, "percent_of_heat": 3.6}, {"branch": 2, "at": "q = (2/9, 2/9, 0)", "equivalent_wavevectors": 12, "frequency_cm-1": 30, "speed_km_per_s": 2.9, "lifetime_ps": 57, "percent_of_heat": 3.3}], "heat_capacity_weighted_anharmonic_linewidth_percent_of_frequency": 1.5, "cubic_forces_at_classical_thermal_displacements_percent_of_harmonic": 24, "four_phonon_percent_of_heat_carrying_phonons_scattering": 9, "tunnelling_percent_of_conductivity": 4}, "ground_state": {"method": "r²SCAN", "program": "dft", "energy_above_hull_meV_per_atom": 11, "magnetic_order": "ferrimagnetic"}, "notes_on_the_results": {"notes": ["The conductivity would be 10% higher without four-phonon scattering, and 1% lower in the relaxation-time approximation.", "Our own correction for the longest sound waves, which phono3py's mesh samples poorly, gives 14% of the conductivity.", "The grains' walls are taken to scatter every phonon. The conductivity in grains includes 0.20 W/(m K) of tunnelling, which was calculated again with the walls' scattering added to the modes' widths.", "Tunnelling isn't calculated again for the mean values without four-phonon scattering and with one isotope of each element, but is held at 0.21 W/(m K).", "By the fitted force constants, the lowest optical mode at Γ is 104 cm⁻¹, with 63% of its kinetic energy on Se and 29% on Cr; and the lowest mode of the waves that double the cell, at L, is 56 cm⁻¹, moving the atoms mostly across the wavevector, with 48% of its kinetic energy on Se, 27% on Cr, 14% on S and 10% on Mn. A mode can be low because its atoms are heavy, so these shares needn't show which atom is held most loosely.", "A separate calculation of its harmonic spectrum, by frozen waves, found no imaginary mode at its own wavevectors.", "The remaining notes are on the crystal's structure and ground state.", "Without a U, the gap in r²SCAN of a compound with moments on an open d shell can be several times too narrow."]}, "run_times": {"this_property": ["Drawing of randomly displaced supercells: 1 s on 4 vCPUs (AMD EPYC).", "r²SCAN single point, 60 runs (spin-polarised): from 20 s (42 atoms, 9 k-points) to 89 s (70 atoms, 16 k-points) on 16 vCPUs, summing to 48 min.", "PBEsol+U single point, 3 runs (14 atoms, spin-polarised): from 9 s (3×3×3 k-mesh) to 23 s (6×6×6 k-mesh) on 4 vCPUs (AMD EPYC), summing to 48 s.", "PBEsol+U relaxation (14 atoms, 4×4×4 k-mesh, spin-polarised, 4 steps): 25 s on 4 vCPUs (AMD EPYC).", "PBEsol+U single point with band energies, 2 runs (14 atoms, 5×5×5 k-mesh, spin-polarised): 19 s (bands at 6 k-points) and 33 s (bands at 33 k-points) on 4 vCPUs (AMD EPYC).", "PBEsol+U DFPT permittivity and Born charges with their ground state (14 atoms, 5×5×5 k-mesh, further k-points of its own for the field's response, spin-polarised): 47 s on 16 vCPUs (AMD EPYC).", "phono3py and FourPhonon, phonon Boltzmann transport with three-phonon scattering and randomly sampled four-phonon processes, after a fit of force constants to given forces (14 atoms, 729 three-phonon q-points): 77 s on 16 vCPUs (Intel Xeon).", "Together these used 14 vCPU-hours."]}}